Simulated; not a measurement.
{"formula": "Rb2LiCrCl6", "space_group": "P-3m1", "property": "orbital make-up of the electronic states", "method": {"name": "r²SCAN+U+rVV10 (U = 1 eV on Cr), with Löwdin's projections of the states", "program": "our DFT code", "known_error": "In our tests on eleven compounds of Cr to Ni, VASP's U, which acts on other orbitals than our DFT code's, gave the d states 1 to 9 points more of the valence edge, in one made the lowest empty state another band's, and moved the d states' centre up by up to 0.4 eV and the anion's p down by up to 0.6 in the five where those were compared, while another choice of orbitals often changes a share by 10 to 60% of itself."}, "notes": ["Our DFT code projects the states on free atoms' orbitals, made orthogonal by Löwdin's method, and our own script averages over energy, so counts and shares are approximate.", "A shell's centre is the mean energy of the middle 80% of its filled states, over all its element's atoms, and its marks are the means around their 10% and 90% points. Its count includes its share of the bonds, so a formally empty shell has one too.", "Energies are from the valence-band top, and states are counted down to −17 eV. A shell may have gaps between its marks, so its centre is a mean and needn't be a level. Weight in a distant band can pull a mark far out, and the centre too.", "The U lowers the filled states of the shell that it acts on and raises the empty ones, so these figures depend on its size.", "The shares of the highest filled and the lowest empty state are means over any states that are degenerate with them. Those within 0.3 eV can differ, since a flatter band nearby can outweigh that state.", "The rest of the states lies in shells that aren't named, such as most elements' outer s, or in no orbital, as between the atoms. Most metals' empty p shells aren't projected on, so their neighbours' counts and shares take in part of that weight.", "These states are calculated without spin–orbit coupling, which would split Rb 4p.", "The remaining notes are on the crystal's structure and ground state.", "In our tests on five chlorides and bromides, the gap in r²SCAN with a U was up to 1.5 eV too narrow.", "r²SCAN+U+rVV10 can choose the wrong magnetic order, or give one to a crystal that really has none."], "values": {"filled_shells": {"Rb 4p": {"electrons_per_atom": 6.0, "centre_eV": -8.63, "lower_mark_eV": -8.7, "upper_mark_eV": -8.6}, "Cr 3d": {"electrons_per_atom": 4.5, "centre_eV": -1.82, "lower_mark_eV": -4.4, "upper_mark_eV": -0.1}, "Cl 3p": {"electrons_per_atom": 5.6, "centre_eV": -1.51, "lower_mark_eV": -3.0, "upper_mark_eV": -0.3}}, "shares_within_0.3_eV_of_the_valence_band_top_percent": {"Cl 3p": 72, "Cr 3d": 27, "the rest": 2}, "shares_within_0.3_eV_of_the_conduction_band_bottom_percent": {"Cr 3d": 61, "Cl 3p": 33, "the rest": 7}, "shares_of_the_highest_filled_state_percent": {"Cl 3p": 100}, "shares_of_the_lowest_empty_state_percent": {"Cr 3d": 63, "Cl 3p": 29, "the rest": 8}}, "structure": {"cell": {"a": 6.897, "c": 5.929}, "sites": [["Rb", "2d", "1/3", "2/3", 0.2567], ["Li", "1a", 0, 0, 0], ["Cr", "1b", 0, 0, 0.5], ["Cl", "6i", 0.1602, 0.8398, 0.7326]], "relaxed_in": "r²SCAN+U+rVV10 (U = 1 eV on Cr)", "starting_structure": "a calculated one, made by putting other elements into a structure from the Materials Project or the Crystallography Open Database and relaxing it with the learned potential PET-OMat"}, "ground_state": {"method": "r²SCAN+U+rVV10", "program": "our DFT code", "energy_above_hull_meV_per_atom": 0, "magnetic_order": "antiferromagnetic"}, "notes_on_the_results": {"notes": ["The highest energy at which Rb 4p holds most of the states is −8.56 eV, and the next band begins 4.65 eV above that."]}, "run_times": {"this_property": ["Our DFT code, r²SCAN+U+rVV10 single point with density of states (20 atoms, 5×5×5 k-mesh, 10×10×10 k-mesh for the density of states, spin-polarised): 5.4 min on 16 vCPUs (Intel Xeon)."]}}